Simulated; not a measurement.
{"formula": "Pr2PtO4", "space_group": "Cmce", "property": "relaxed structure and formation energy", "method": {"name": "r²SCAN", "program": "our DFT code", "known_error": "On compounds of trivalent lanthanides with 4f in the core in our tests, it missed measured volumes by 1.5% and five formation enthalpies by 0.1 eV per atom on average. Its competing phases and elements may have used any of our builds. Put on one zero, their energies agreed within 0.13 meV per atom in nine of ten, but about one magnetic run in fifty ended in another state."}, "notes": ["A learned potential took the relaxation's first steps, and DFT finished it. No distortion of lower symmetry was looked for, except any that an order of spins or orbitals brings, so the crystal may be unstable against one.", "The values with spin–orbit coupling rest on a further run, with no atom moved. All the others leave it out.", "The hull is built from a list of measured and predicted phases of these elements, in the same method. Most of those were relaxed by a learned potential and then loosely by DFT, which in a few left the potential's cell as it was.", "A label such as O1 counts that element's sites, in the structure's order.", "The formation energy is relative to double hcp Pr, fcc Pt and O₂ molecules.", "Our list of phases has no other structure of this formula, so none was compared.", "Pr is calculated as trivalent, with its 4f electrons held in the core, so their moment and levels are left out. Its PAW file is pslibrary's, regenerated with an added f projector that was set by agreement with VASP.", "Holding 4f in the core leaves false steps in formation energy from one lanthanide to the next. In our tests against measurement, and relative to La₂O₃, the sesquioxides in plain r²SCAN are bound too weakly by 0.4 eV for each Pr, 0.25 for Nd and 0.1 for Sm, and too strongly by up to 0.1 for Tb to Er and 0.2 for Tm. Gd's and Lu's, with 4f in the valence, are 0.15 and 0.2 too weak on that scale. The steps are smaller in alloys. The energy above the hull mostly cancels these steps. A frozen 4f shell overstates the lanthanides' contraction. In our r²SCAN tests against measured cells, insulators' volumes were typically 2% too large with Pr or Nd and 1 to 2% too small with Dy to Tm, against 0.5% too large with Y, La or Lu. Pr's filled 4f level can really lie above the anions' bands, and narrow the gap greatly. Pr₂O₃'s measured optical gap is 3.9 eV (quoted by Boust et al., arXiv:2110.00400), while in our test HSE06 gave 5.3 with Pr's 4f shell frozen.", "With spin–orbit coupling a gap in r²SCAN is usually too narrow, so it needn't be nearer the real one than the gap without.", "Its values with spin–orbit coupling are our DFT code's without it, plus the changes that VASP finds in r²SCAN, since our DFT code can't add it with our PAW files that hold 4f electrons in the core."], "caution": "Some of these results are doubtful; see the notes after them.", "values": {"formation_energy_eV_per_atom": -2.714, "energy_above_hull_meV_per_atom": 11, "band_gap_eV": 0.88, "gap_is_direct": true, "least_direct_gap_eV": 0.88, "density_g_per_cm3": 8.57, "volume_Å3_per_atom": 14.97, "magnetic_order_without_4f_moments": "none", "formation_energy_with_spin_orbit_eV_per_atom": -2.706, "band_gap_with_spin_orbit_eV": 0.74, "least_direct_gap_with_spin_orbit_eV": 0.74, "dimensions_of_bonding": 3, "is_polar": false, "nearest_neighbours_Å": {"Pt–O": 2.07, "Pr–O": 2.33}, "neighbours": {"Pr": "6 O (2 at 2.33, 2 at 2.38 and 2 at 2.53 Å) [2 more O at 3.21 Å]", "Pt": "4 O at 2.07 Å [PtO₄ square]", "O1": "4 Pr (2 at 2.33 and 2 at 2.38 Å)", "O2": "2 Pt at 2.07 Å (153° apart) and 2 Pr at 2.53 Å"}, "shortest_distances_of_other_pairs_Å": {"Pr–Pt": 3.48, "Pr–Pr": 3.75}, "lowest_mixture_of_other_formulas": [{"formula": "Pr2O3", "space_group": "Ia-3", "share_of_atoms": 0.571, "formation_energy_eV_per_atom": -3.548, "structure_is_from": "the Materials Project"}, {"formula": "PrPt2O4", "space_group": "I4_1/a", "share_of_atoms": 0.4, "formation_energy_eV_per_atom": -1.743, "structure_is_by_analogy": true}, {"formula": "Pt", "share_of_atoms": 0.029}], "energy_above_that_mixture_meV_per_atom": 11}, "structure": {"cell": {"a": 12.948, "b": 5.692, "c": 5.688}, "sites": [["Pr", "8d", 0.3445, 0, 0], ["Pt", "4a", 0, 0, 0], ["O", "8e", 0.25, 0.2413, 0.25], ["O", "8f", 0, 0.1901, 0.69]], "relaxed_in": "r²SCAN", "before_relaxation": {"source": "a calculated one from the Alexandria database", "space_group": "Cmce", "cell": {"a": 13.057, "b": 5.726, "c": 5.723}, "sites": [["Pr", "8d", 0.3432, 0, 0], ["Pt", "4a", 0, 0, 0], ["O", "8e", 0.25, 0.2413, 0.25], ["O", "8f", 0, 0.1842, 0.6842]]}}, "notes_on_the_results": {"notes": ["Through its 6 O, Pr shares edges with 5 Pr, and corners with 4 Pr (Pr–O–Pr 117°) and 4 Pt. Through its 4 O, Pt shares corners with 8 Pr and 4 Pt (Pt–O–Pt 153°).", "The relaxed crystal is itself among the listed phases, one from Alexandria.", "No moments survive from a start with parallel spins.", "The band gap is direct, at Γ. The valence bands are as high at a point near k = (0.98, 0.38, 0.39), to within 0.01 eV. The conduction bands are as low at the zone-boundary point k = (1, 0, 0), to within 0.01 eV. Here k is in the reciprocal axes of the conventional cell.", "In VASP's r²SCAN, the gap with spin–orbit coupling is 0.74 eV, against 0.88 eV without it. Its band edges weren't searched for again with spin–orbit coupling, so its gap with that may be too wide.", "In our tests on compounds of Rh, Ir, Pd, Pt or Au with oxygen or a halogen, so narrow a gap in r²SCAN was typically 45 to 65% narrower than HSE06's, which may itself be too wide."]}, "run_times": {"relaxation_and_ground_state": ["The learned potential PET-OMat, first guess at the structure, which DFT may not use (14 atoms): 7 s on 4 vCPUs (Intel Xeon).", "Our DFT code, r²SCAN single point, 3 runs (14 atoms): from 17 s (48 k-points, spin-polarised) to 25 s (256 k-points) on 4 vCPUs (Intel Xeon), summing to 61 s.", "Our DFT code, r²SCAN relaxation (14 atoms, 96 k-points, 6 steps): 17 s on 16 vCPUs (Intel Xeon).", "Our DFT code, r²SCAN single point with band energies (14 atoms, 120 k-points, bands at 128 k-points): 16 s on 16 vCPUs (Intel Xeon).", "Our DFT code, r²SCAN single point with band energies (14 atoms, 120 k-points, bands at 33 k-points): 20 s on 4 vCPUs (Intel Xeon)."]}}